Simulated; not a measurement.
{"formula": "C4H4CdCl2N6", "space_group": "C2/c", "property": "electric field gradients and quadrupole couplings", "method": {"name": "r²SCAN+rVV10", "program": "dft", "known_error": "In our tests on 74 crystals, 83 quadrupole couplings of various elements lay typically 10% from the measured ones, and within 25% four times in five, though small ones can be far off."}, "notes": ["The gradients are for atoms at rest. Vzz is the tensor's principal value of largest size. A coupling is the size of eQVzz/h, for the isotope's tabulated quadrupole moment Q (Stone, IAEA, INDC(NDS)-0833, 2021). A site's number counts its element's sites in the structure's order.", "Our tests had no ²H, and no ¹⁴N in a molecule. Where water or a CH₃, NH₃ or NH₄ group turns, a measured coupling is an average, and can be far smaller.", "The remaining notes are on the crystal's structure and ground state.", "The gap in r²SCAN+rVV10 is typically 20 to 30% too narrow, by our tests."], "caution": "Some of these results are doubtful; see the notes after them.", "values": {"sites": {"Cd": {"Vzz_1e21_V_per_m2": -1.38, "asymmetry": 0.48}, "C1": {"Vzz_1e21_V_per_m2": -3.15, "asymmetry": 0.08}, "C2": {"Vzz_1e21_V_per_m2": -3.1, "asymmetry": 0.1}, "C3": {"Vzz_1e21_V_per_m2": -2.95, "asymmetry": 0.18}, "C4": {"Vzz_1e21_V_per_m2": -2.83, "asymmetry": 0.2}, "N1": {"Vzz_1e21_V_per_m2": -7.24, "asymmetry": 0.86, "isotope": "14N", "quadrupole_coupling_size_MHz": 3.58, "highest_NQR_line_MHz": 3.45}, "N2": {"Vzz_1e21_V_per_m2": -7.34, "asymmetry": 0.82, "isotope": "14N", "quadrupole_coupling_size_MHz": 3.63, "highest_NQR_line_MHz": 3.46}, "N3": {"Vzz_1e21_V_per_m2": -8.73, "asymmetry": 0.86, "isotope": "14N", "quadrupole_coupling_size_MHz": 4.32, "highest_NQR_line_MHz": 4.16}, "N4": {"Vzz_1e21_V_per_m2": -9.1, "asymmetry": 0.91, "isotope": "14N", "quadrupole_coupling_size_MHz": 4.5, "highest_NQR_line_MHz": 4.4}, "N5": {"Vzz_1e21_V_per_m2": -9.05, "asymmetry": 0.47, "isotope": "14N", "quadrupole_coupling_size_MHz": 4.47, "highest_NQR_line_MHz": 3.87}, "N6": {"Vzz_1e21_V_per_m2": -9.16, "asymmetry": 0.45, "isotope": "14N", "quadrupole_coupling_size_MHz": 4.53, "highest_NQR_line_MHz": 3.91}, "H1": {"Vzz_1e21_V_per_m2": 2.8, "asymmetry": 0.1, "isotope": "2H", "quadrupole_coupling_size_MHz": 0.193, "highest_NQR_line_MHz": 0.15}, "H2": {"Vzz_1e21_V_per_m2": 2.62, "asymmetry": 0.11, "isotope": "2H", "quadrupole_coupling_size_MHz": 0.181, "highest_NQR_line_MHz": 0.141}, "H3": {"Vzz_1e21_V_per_m2": 2.85, "asymmetry": 0.1, "isotope": "2H", "quadrupole_coupling_size_MHz": 0.197, "highest_NQR_line_MHz": 0.153}, "H4": {"Vzz_1e21_V_per_m2": 2.79, "asymmetry": 0.08, "isotope": "2H", "quadrupole_coupling_size_MHz": 0.193, "highest_NQR_line_MHz": 0.148}, "Cl1": {"Vzz_1e21_V_per_m2": 12.1, "asymmetry": 0.19, "Vzz_axis": "towards a neighbouring Cd", "isotope": "35Cl", "quadrupole_coupling_size_MHz": 24.0, "highest_NQR_line_MHz": 12.1}, "Cl2": {"Vzz_1e21_V_per_m2": -6.36, "asymmetry": 0.51, "Vzz_axis": "at 89° to its shortest bond (to Cd)", "isotope": "35Cl", "quadrupole_coupling_size_MHz": 12.6, "highest_NQR_line_MHz": 6.55}, "Cl3": {"Vzz_1e21_V_per_m2": -7.96, "asymmetry": 0.18, "Vzz_axis": "at 86° to its shortest bond (to Cd)", "isotope": "35Cl", "quadrupole_coupling_size_MHz": 15.7, "highest_NQR_line_MHz": 7.91}}}, "structure": {"cell": {"a": 21.226, "b": 6.269, "c": 13.73, "beta": 105.35}, "sites": [["Cd", "8f", 0.0007, 0.3386, 0.3932], ["C", "8f", 0.1141, 0.0198, 0.7204], ["C", "8f", 0.1216, 0.0088, 0.3825], ["C", "8f", 0.1797, 0.4693, 0.8125], ["C", "8f", 0.2447, 0.2619, 0.1172], ["N", "8f", 0.0744, 0.1303, 0.2328], ["N", "8f", 0.0794, 0.1485, 0.3343], ["N", "8f", 0.1452, 0.0977, 0.8132], ["N", "8f", 0.1906, 0.2576, 0.8337], ["N", "8f", 0.2181, 0.073, 0.1081], ["N", "8f", 0.2341, 0.4261, 0.3466], ["H", "8f", 0.1214, 0.0769, 0.6502], ["H", "8f", 0.1372, 0.0207, 0.963], ["H", "8f", 0.1323, 0.47, 0.2728], ["H", "8f", 0.221, 0.4122, 0.092], ["Cl", "4a", 0, 0, 0], ["Cl", "4e", 0, 0.6125, 0.25], ["Cl", "8f", 0.0932, 0.4967, 0.5409]], "relaxed_in": "r²SCAN+rVV10", "starting_structure": "a measured one from the Crystallography Open Database"}, "ground_state": {"method": "r²SCAN+rVV10", "program": "dft", "energy_above_hull_meV_per_atom": 323, "magnetic_order": "none"}, "notes_on_the_results": {"notes": ["By Löwdin's projections, Cl1's p orbital along the axis of Vzz holds 1.82 electrons, and the two across it 1.97 each on average; Cl2's p orbital along the axis of Vzz holds 1.96 electrons, and the two across it 1.88 each on average; Cl3's p orbital along the axis of Vzz holds 1.97 electrons, and the two across it 1.87 each on average. These counts move charge from anions to cations, so they compare only between sites with like neighbours, and to about 0.03 electron. In our tests an imbalance of under 0.2 electron followed the gradient poorly.", "Where the asymmetry is near 1, Vzz's sign and axis say little."]}, "run_times": {"this_property": ["r²SCAN+rVV10 single point with electric field gradients (68 atoms, 60 k-points): 31 s on 16 vCPUs (AMD EPYC).", "r²SCAN+rVV10 single point (68 atoms, 60 k-points): 63 s on 16 vCPUs (AMD EPYC).", "Together these used 25 vCPU-minutes."]}}